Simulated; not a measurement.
{"material": "amorphous Hf₇₆Al₂₄ oxide", "nominal_atomic_percent": {"Al": 8.33, "Hf": 26.39, "O": 65.28}, "how_its_cells_were_made": "The learned potential PET-MAD-S 1.6 cooled 6 melts of about 98 atoms (starting temperature 4100 to 4400 K) at 90 to 97 K/ps, with its pressure corrected to DFT's, to 45% of their starting temperature, and then to 300 K in a few ps. VASP, in r²SCAN+rVV10 without spin, then relaxed each glass's atoms and volume at 0 K. Springs kept the hot anions from pairing. So fast a quench leaves more disorder than a real glass has, and the composition may really crystallise or unmix.", "cell": "Number 1 of 6. One cell's values scatter about the glass's.", "atoms_in_the_cell": {"Al": 8, "Hf": 26, "O": 64}, "structure": {"method": "A learned potential's quench, last relaxed in r²SCAN+rVV10 by our DFT code.", "cubic_cell_side_angstrom": 10.478, "positions_angstrom": {"Al": [[2.15, 4.92, 5.3], [9.86, 1.18, 0.36], [1.34, 3.2, 0.74], [0.52, 2.49, 5.41], [9.81, 1.42, 8.0], [8.35, 9.13, 5.01], [8.01, 1.89, 5.66], [3.61, 4.58, 2.45]], "Hf": [[9.61, 3.54, 3.03], [6.27, 7.97, 2.39], [3.78, 7.5, 4.48], [3.02, 8.35, 7.64], [6.25, 4.7, 1.14], [10.41, 8.93, 8.56], [4.83, 5.57, 7.45], [3.33, 1.4, 5.86], [0.89, 9.8, 5.42], [6.6, 4.4, 4.09], [8.23, 3.94, 8.68], [2.06, 3.45, 8.31], [4.1, 1.64, 2.0], [9.16, 9.22, 1.97], [9.91, 6.54, 3.64], [5.32, 2.57, 8.68], [0.33, 6.34, 0.23], [6.5, 10.43, 0.09], [7.78, 7.39, 9.7], [7.64, 6.51, 6.41], [3.04, 0.43, 9.65], [0.12, 6.38, 6.94], [5.99, 9.71, 7.28], [1.95, 8.92, 2.0], [4.13, 7.17, 0.31], [6.0, 0.34, 4.13]], "O": [[10.42, 5.16, 2.12], [6.48, 0.95, 8.66], [2.12, 7.49, 0.54], [7.07, 8.4, 6.09], [3.23, 5.44, 3.89], [2.23, 8.75, 4.07], [9.65, 8.12, 10.41], [0.93, 6.3, 5.01], [3.29, 6.29, 6.24], [2.96, 0.11, 1.26], [0.37, 10.22, 1.41], [5.1, 8.94, 0.66], [0.73, 2.25, 7.19], [8.51, 5.02, 4.4], [4.0, 6.94, 8.79], [3.92, 4.22, 8.62], [2.64, 3.2, 1.91], [10.41, 2.46, 1.53], [1.06, 8.24, 6.81], [6.29, 3.84, 7.5], [5.89, 0.73, 2.12], [4.7, 1.54, 10.45], [8.33, 0.53, 0.94], [1.86, 9.39, 9.12], [6.69, 2.45, 4.64], [1.29, 4.56, 10.1], [5.23, 8.88, 3.97], [8.49, 2.34, 7.24], [2.6, 10.14, 6.54], [7.01, 9.09, 8.96], [5.2, 0.71, 6.13], [9.88, 9.49, 4.06], [7.49, 9.52, 3.38], [8.3, 7.33, 2.72], [6.03, 5.98, 2.93], [0.82, 6.89, 8.81], [1.49, 1.15, 4.83], [8.97, 7.59, 7.91], [6.61, 6.39, 8.16], [10.02, 10.32, 6.9], [3.03, 3.4, 5.99], [1.29, 4.81, 7.08], [9.48, 2.61, 9.5], [4.56, 8.38, 6.37], [5.96, 5.64, 5.61], [0.3, 7.72, 2.22], [4.19, 5.22, 0.92], [7.72, 3.87, 2.29], [8.85, 5.54, 9.98], [6.26, 6.58, 0.42], [4.34, 9.71, 8.59], [5.11, 3.56, 2.61], [1.75, 2.03, 9.93], [4.05, 1.13, 3.92], [6.61, 3.58, 10.01], [3.46, 1.77, 8.04], [9.2, 7.44, 5.39], [9.41, 2.19, 4.64], [8.97, 5.11, 7.16], [9.99, 0.25, 9.33], [0.82, 3.86, 4.39], [7.6, 0.2, 5.62], [7.47, 8.73, 0.88], [3.86, 7.58, 2.39]]}}, "density": {"method": "The volume that VASP's r²SCAN+rVV10 gave after the learned potential's quench.", "known_error": "It was 4% from the measured density (root mean square) in 45 oxide glasses and dense films.", "g_per_cm3": 8.49}, "thermal_conductivity": {"method": "Calculated by the harmonic theory of Allen and Feldman, in r²SCAN+rVV10 without spin, by our plane-wave PAW DFT code. That relaxed the cell's atoms again at its volume, to 0.003 eV/Å, and found its force constants by perturbation theory, at 500 eV and Γ. They were interpolated to 4×4×4 wavevectors, with the long-ranged forces of the Born charges. A mode's diffusivity sums its couplings to the others by the heat flux, and we gave that sum's delta function a Gaussian's standard deviation of 1.2 meV, which is four spacings of the lower half of the modes. The modes have Bose–Einstein statistics, and the structure is frozen at every temperature. Anharmonicity, the long free paths of sound waves, any electrons' heat and a film's interfaces are left out.", "known_error": "It usually reads low, and it failed its check on films. For about 55 bulk oxide glasses at room temperature, it gave a median 0.8 of the measured value, and 0.65 to 1.1 for eight in ten. About a quarter of those were measured as diffusivities, which we multiplied by our own heat capacities. For 19 oxide and nitride films the median was 0.8 too, but that range was 0.5 to 1.6, and it predicted the changes between one laboratory's films no better than assuming none. In–Zn and In–Ga–Zn oxides read 0.45 to 0.75, and no oxide of Hf or Zr could be checked. Other temperatures are nearly unchecked, and the cold values can be much lower still, as Si₃N₄'s was at 100 K.", "at_300_k_w_per_m_k": 0.897, "along_x_y_and_z_at_300_k_w_per_m_k": [0.884, 0.906, 0.901], "by_temperature_w_per_m_k": {"100 K": 0.398, "150 K": 0.575, "200 K": 0.715, "250 K": 0.82, "300 K": 0.897, "400 K": 0.995, "500 K": 1.05, "600 K": 1.08}}, "dielectric_response": {"method": "Perturbation theory in r²SCAN+rVV10 by our DFT code, on a shifted 2×2×2 mesh, with the ions' part from the harmonic modes at Γ. One soft mode can dominate that part in a cell.", "known_error": "These weren't themselves checked against measurements. In 356 oxide cells both constants were a median 2% above those of a method in VASP, whose static constant erred by about 25% against measured oxides. That one was 1.6 to 1.8 times too high for five of nine films with much La or Zr, and only 0.4 to 0.6 of the four highest measured constants, those of Nb₂O₅, SrTa₂O₆, LaLuO₃ and a bismuth borate.", "electronic_dielectric_constant": 4.15, "static_dielectric_constant": 20.2, "mean_born_charges_e": {"Al": 3.04, "Hf": 4.94, "O": -2.39}}, "run_times": ["r²SCAN+rVV10 relaxation, perturbation theory with a field and Allen–Feldman sums in our DFT code (98 atoms): 604 s on 16 vCPUs (AMD EPYC)."]}